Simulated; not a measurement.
{"formula": "TlMn2Br6", "space_group": "P-31m", "property": "effective masses", "method": {"name": "r²SCAN+U+rVV10 without spin–orbit coupling or phonons, as the bare bands' conductivity masses, averaged over each edge's carriers at 300 K", "program": "The DFT code and BoltzTraP2 26.3.1", "known_error": "We have no test on magnets, whose masses depend strongly on the functional and the U."}, "notes": ["A carrier's mass is the harmonic mean over directions.", "The distance to the next band is the least at one k-point, among the states within 0.1 eV of the edge.", "The moments are held in their order, which a real crystal may have lost at 300 K. Another order, even of nearly the same energy, can halve or double a heavy mass.", "Values are capped at 50 mₑ. A heavier mass is only rough, and the interpolation's noise can make it far too light.", "These masses can depend strongly on the U, and with the same U two codes differed by a quarter in one of our tests. Real carriers in such a crystal may hop as small polarons, which are left out.", "The remaining notes are on the crystal's structure and ground state.", "In our tests on five chlorides and bromides, the gap in r²SCAN with a U was up to 1.5 eV too narrow.", "r²SCAN+U+rVV10 can choose the wrong magnetic order, or give one to a crystal that really has none."], "caution": "Some of these results are doubtful; see the notes after them.", "values": {"electron_mass_mₑ": 0.61, "electron_masses_by_direction_mₑ": {"in the ab plane": 0.66, "along c": 0.54}, "electron_density_of_states_mass_mₑ": 0.5, "effective_density_of_conduction_states_at_300_K_per_cm3": 8.8e+18, "distance_to_the_next_conduction_band_of_its_spin_eV": 0.03, "hole_mass_mₑ": 1.6, "hole_masses_by_direction_mₑ": {"in the ab plane": 1.1, "along c": "over 50"}, "hole_density_of_states_mass_mₑ": 4.4, "effective_density_of_valence_states_at_300_K_per_cm3": 2.3e+20, "distance_to_the_next_valence_band_of_its_spin_eV": 0.18}, "structure": {"cell": {"a": 6.855, "c": 13.157}, "sites": [["Tl", "1a", 0, 0, 0], ["Tl", "1b", 0, 0, 0.5], ["Mn", "4h", "1/3", "2/3", 0.2588], ["Br", "6k", 0.3452, 0, 0.3807], ["Br", "6k", 0.3681, 0, 0.8493]], "relaxed_in": "r²SCAN+U+rVV10 (U = 1.7 eV on Mn)", "starting_structure": "a calculated one from the Alexandria database"}, "ground_state": {"method": "r²SCAN+U+rVV10", "program": "dft", "energy_above_hull_meV_per_atom": 55, "magnetic_order": "antiferromagnetic"}, "notes_on_the_results": {"notes": ["Holes: 1.06 mₑ in the ab plane and 460 along c, with a harmonic mean of 1.59. Their density-of-states mass, with all bands and valleys, is 4.37 mₑ. At the edge's own wavevector, the next band of its spin lies 0.37 eV lower. Among the states within 0.1 eV of the edge, that vertical distance falls to about 0.18 eV.", "The gap of these bands, 0.26 eV, is well under HSE06's, 0.58, but HSE06 can overstate the gaps of such compounds, so either may be the nearer.", "The real crystal may be a metal, without these band edges.", "The magnetic cell is twice as large as the crystal's primitive cell. That folds the bands, so the next band can be the same one, brought from another wavevector.", "The remaining notes are on the crystal's structure and ground state.", "The crystal's relaxation began in space group P-31m with 9 atoms in the primitive cell, and didn't keep that symmetry.", "Against the structure on which the magnetic orders were first compared, the lowest one's relaxation strains the crystal by up to 1.6% and shifts atoms by up to 0.24 Å.", "The ground state's band edges weren't searched for again with spin–orbit coupling, so its gap with that may be too wide."]}, "run_times": {"this_property": ["r²SCAN+U+rVV10 single point with band energies, 8 runs (36 atoms, 128 k-points, spin-polarised): from 59 s (bands at 12 k-points) to 9.1 min (bands at 160 k-points) on 16 vCPUs, summing to 38 min.", "BoltzTraP2, band interpolation and Boltzmann transport (36 atoms, 12 bands, 236 irreducible k-points): 4 s on 4 vCPUs (AMD EPYC).", "Together these used 10 vCPU-hours."]}}